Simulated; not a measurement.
{"formula": "KPO3", "space_group": "P2_1/c", "property": "orbital make-up of the electronic states", "method": {"name": "r²SCAN, with Löwdin's projections of the states", "program": "our DFT code", "known_error": "In our tests on 61 crystals, our DFT code and VASP agreed within 0.05 eV on a centre and 1 point on a share nine times in ten, but another choice of orbitals often changes a share by 10 to 60% of itself, and typically moves a centre by 0.1 eV, or by 0.3 for an early metal's d and 0.7 for a metal's p."}, "notes": ["Our DFT code projects the states on free atoms' orbitals, made orthogonal by Löwdin's method, and our own script averages over energy, so counts and shares are approximate.", "A shell's centre is the mean energy of the middle 80% of its filled states, over all its element's atoms, and its marks are the means around their 10% and 90% points. Its count includes its share of the bonds, so a formally empty shell has one too.", "What a shell has below the lowest energy that is counted, as in the 2s bands of N, O and F, is left out, so its count can be short.", "Energies are from the valence-band top, and states are counted down to −12 eV, or −17 for K 3p. A shell may have gaps between its marks, so its centre is a mean and needn't be a level. Weight in a distant band can pull a mark far out, and the centre too.", "The shares of the highest filled and the lowest empty state are means over any states that are degenerate with them. Those within 0.3 eV can differ, since a flatter band nearby can outweigh that state.", "The remaining notes are on the crystal's structure and ground state.", "The gap in r²SCAN is typically 20 to 30% too narrow, by our tests."], "caution": "Some of these results are doubtful; see the notes after them.", "values": {"filled_shells": {"K 3p": {"electrons_per_atom": 6.0, "centre_eV": -10.5, "lower_mark_eV": -10.8, "upper_mark_eV": -10.3}, "P 3p": {"electrons_per_atom": 1.2, "centre_eV": -5.1, "lower_mark_eV": -9.4, "upper_mark_eV": -1.6}, "O 2p": {"electrons_per_atom": 5.0, "centre_eV": -2.39, "lower_mark_eV": -6.7, "upper_mark_eV": -0.3}}, "shares_within_0.3_eV_of_the_valence_band_top_percent": {"O 2p": 97, "P 3p": 1, "the rest": 2}, "shares_within_0.3_eV_of_the_conduction_band_bottom_percent": {"O 2p": 3, "the rest": 96}, "shares_of_the_highest_filled_state_percent": {"O 2p": 97, "P 3p": 1, "the rest": 2}, "shares_of_the_lowest_empty_state_percent": {"O 2p": 2, "the rest": 98}}, "structure": {"cell": {"a": 7.371, "b": 11.976, "c": 11.913, "beta": 114.96}, "sites": [["K", "4e", 0.0746, 0.1425, 0.4198], ["K", "4e", 0.2282, 0.082, 0.8784], ["K", "4e", 0.3056, 0.744, 0.9002], ["P", "4e", 0.2495, 0.171, 0.1769], ["P", "4e", 0.2825, 0.5715, 0.6541], ["P", "4e", 0.3914, 0.5549, 0.1638], ["O", "4e", 0.1037, 0.2379, 0.2045], ["O", "4e", 0.1526, 0.6617, 0.6644], ["O", "4e", 0.1614, 0.045, 0.1437], ["O", "4e", 0.2727, 0.5484, 0.0278], ["O", "4e", 0.2846, 0.5737, 0.2439], ["O", "4e", 0.3175, 0.2096, 0.0824], ["O", "4e", 0.36, 0.5768, 0.5576], ["O", "4e", 0.439, 0.1505, 0.3094], ["O", "4e", 0.4678, 0.5553, 0.79]], "relaxed_in": "r²SCAN", "starting_structure": "a measured one from the Crystallography Open Database"}, "ground_state": {"method": "r²SCAN", "program": "our DFT code", "energy_above_hull_meV_per_atom": 0, "magnetic_order": "none"}, "notes_on_the_results": {"notes": ["The highest energy at which K 3p holds most of the states is −10.27 eV, and the next band begins 0.60 eV above that.", "The rest of the states lies in shells that aren't named, such as most elements' outer s, or in no orbital, as between the atoms. At the conduction-band bottom it is so large that the named shells are a poor description. Most metals' empty p shells aren't projected on, so their neighbours' counts and shares take in part of that weight."]}, "run_times": {"this_property": ["Our DFT code, r²SCAN single point with density of states (60 atoms, 36 k-points, 200-point k-mesh for the density of states): 4.6 min on 16 vCPUs (Intel Xeon)."]}}